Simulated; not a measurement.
{"formula": "VS", "space_group": "Cmcm", "property": "magnetic ordering temperature, exchange couplings and magnons", "method": {"name": "r²SCAN linear response, with a classical Monte Carlo", "program": "The DFT code and UppASD 6.0.2", "known_error": "On insulators it came within a fifth of the measured ordering temperature for 10 of 16 in our first test, but within a quarter for only 3 of 11 in a second, where it gave 0.5 to 5 times the measured one."}, "notes": ["These values belong to the calculated collinear order, which may well not be the real one, and another order would have others.", "The spins are turned slightly, with all the electrons free to relax, and the energy is mapped on E = −Σ J e·e over pairs of unit vectors, so a positive J favours parallel spins.", "The response is on a k-mesh of 125 points, with 172 empty bands and a smearing of 0.05 eV.", "The model leaves out anisotropy, which can hold a collinear order against a small gain.", "The Curie–Weiss temperature is much rougher than an ordering temperature, and can have the wrong sign where couplings compete.", "A coupling's neighbours are the number of such pairs that an atom of its first site has, on average.", "With the same couplings, quantum spins S would have mean-field and Curie–Weiss temperatures (S + 1)/S times as large as these classical ones.", "The remaining notes are on the crystal's structure and ground state.", "The crystal's structure is within 0.1 Å of space group P6_3/mmc.", "r²SCAN can choose the wrong magnetic order, or give one to a crystal that really has none."], "caution": "Some of these results are doubtful; see the notes after them.", "structure": {"cell": {"a": 3.483, "b": 6.154, "c": 5.848}, "sites": [["V", "4a", 0, 0, 0], ["S", "4c", 0, 0.3296, 0.25]], "relaxed_in": "r²SCAN", "starting_structure": "a measured one from the Crystallography Open Database"}, "values": {"neel_temperature_K": null, "mean_field_temperature_K": null, "curie_weiss_temperature_K": -851, "model_keeps_the_order": false, "magnon_bandwidth_meV": null, "mean_spins_with_what_they_induce_μB": {"V": 2.61}, "chief_couplings": [{"pair": "V–V", "distance_Å": 2.92, "neighbours": 2, "spins": "opposed", "J_meV": -57.4}, {"pair": "V–V", "distance_Å": 3.48, "neighbours": 2, "spins": "opposed", "J_meV": -31.6}, {"pair": "V–V", "distance_Å": 3.54, "neighbours": 2, "spins": "opposed", "J_meV": -43.4}, {"pair": "V–V", "distance_Å": 3.54, "neighbours": 2, "spins": "parallel", "J_meV": -8.5}, {"pair": "V–V", "distance_Å": 4.55, "neighbours": 4, "spins": "parallel", "J_meV": 5.2}, {"pair": "V–V", "distance_Å": 4.59, "neighbours": 4, "spins": "parallel", "J_meV": 6.6}, {"pair": "V–V", "distance_Å": 4.59, "neighbours": 4, "spins": "opposed", "J_meV": -0.1}, {"pair": "V–V", "distance_Å": 5.85, "neighbours": 2, "spins": "parallel", "J_meV": 3.7}]}, "ground_state": {"method": "r²SCAN", "program": "dft", "energy_above_hull_meV_per_atom": 0, "magnetic_order": "antiferromagnetic"}, "notes_on_the_results": {"notes": ["In this calculation it is an insulator.", "All of one atom's couplings add up to: V +300 meV. In such a sum each counts as positive where it favours this order. The model fades them out between 7 and 14 Å, and each sum is of the faded ones, though the chief couplings are given whole. Pairs that the crystal's symmetry relates have different couplings in this order, which no Heisenberg model would give. The order also strains the cell, so the pairs' lengths differ from those listed by up to 0.10 Å. The couplings are therefore averaged for all but the magnons, and then add up to: V +204 meV. In the model, parallel spins lie 212 meV per spin above this order, with the structure held.", "Cooled in UppASD, the model ends in a spiral or canted state, 12 meV per spin below this order. That gain is 10.5% of the cooled state's energy. In that state the V–V pairs at 3.54 Å that are parallel in this order have a mean cosine of −0.38, and the V–V pairs at 3.54 Å that are opposed in this order have a mean cosine of −0.38.", "In a classical Monte Carlo (UppASD) the cooled state orders at 516 K, against 881 K in mean field. Since that state isn't the collinear order that was calculated, neither of its temperatures is given as a value. Couplings from small turns may not hold so far from the calculated order, so they suggest only that turning some spins would lower it.", "The remaining notes are on the crystal's structure and ground state.", "Its volume ends 11% larger than in the measured structure from which it began, which is beyond the usual error.", "The crystal's relaxation began in space group Pnma with 8 atoms in the primitive cell, and ended within 0.03 Å of the higher symmetry of space group Cmcm.", "In its magnetic order, a distortion shifts atoms by up to 0.09 Å, which is averaged out in the structure that is given.", "Without a U, the gap in r²SCAN of a compound with moments on an open d shell can be several times too narrow."]}, "run_times": {"this_property": ["r²SCAN single point (16 atoms, 72 k-points, spin-polarised, light settings): 14 s on 4 vCPUs (AMD EPYC).", "r²SCAN single point with exchange couplings (16 atoms, 5×5×5 k-mesh, spin-polarised): 4.2 min on 16 vCPUs (AMD EPYC).", "UppASD, classical Heisenberg Monte Carlo temperature scan with the model's ground state and spin waves (8 spins and 1,488 couplings per cell, supercells of some thousands of spins): 45 s on 16 vCPUs (AMD EPYC).", "Together these used 79 vCPU-minutes."]}}